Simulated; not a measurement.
{"formula": "LaSn4", "space_group": "Imma", "property": "Mössbauer parameters", "of": {"nucleus": "119Sn"}, "method": {"name": "r²SCAN", "program": "dft", "known_error": "In our tests its isomer shifts missed 27 measured ones by 0.12 mm/s on average, and its splittings were typically a quarter off, and too large for tin(II)."}, "notes": ["The parameters are for atoms at rest. Velocities are for the γ ray of 23.87 keV. The splitting has the sign of eQVzz, for the excited level's tabulated quadrupole moment Q of −132 mb (Stone, IAEA, INDC(NDS)-0833, 2021). A site's number counts its element's sites in the structure's order.", "The isomer shift is against CaSnO₃ or SnO₂, from the density at the nucleus by a straight line that is fitted to the measured shifts of 27 sites. How well it ranks similar crystals hasn't been tested.", "Spin–orbit coupling is left out, which can move the gradients at and beside Sn. In our tests it moved some heavy elements' by next to nothing, and Bi's in Bi₂Se₃ by over half.", "The remaining notes are on the crystal's structure and ground state.", "r²SCAN puts grey tin, the reference for Sn, about 0.1 eV per atom too far below white tin, the metal (against the real difference in Mehl et al., arXiv:2010.07168). So a metal's formation energy can be about 0.1 eV too high for each Sn atom, as our fit to measured intermetallics also finds, with a wide scatter. That changes its energy above the hull only where elemental Sn is a competing phase."], "structure": {"cell": {"a": 4.684, "b": 6.706, "c": 17.889}, "sites": [["La", "4e", 0, 0.25, 0.4006], ["Sn", "4a", 0, 0, 0], ["Sn", "4e", 0, 0.25, 0.5944], ["Sn", "8h", 0, 0.0281, 0.8065]], "relaxed_in": "r²SCAN", "starting_structure": "a calculated one from the Alexandria database"}, "values": {"sites": {"Sn1": {"isomer_shift_mm_per_s": 2.49, "quadrupole_splitting_mm_per_s": -1.47, "Vzz_1e21_V_per_m2": 17.7, "asymmetry": 0.04, "Vzz_axis": "at 45° to its shortest bond (to Sn)"}, "Sn2": {"isomer_shift_mm_per_s": 2.51, "quadrupole_splitting_mm_per_s": 1.4, "Vzz_1e21_V_per_m2": -15.7, "asymmetry": 0.69, "Vzz_axis": "along b (towards a neighbouring La)"}, "Sn3": {"isomer_shift_mm_per_s": 2.43, "quadrupole_splitting_mm_per_s": -0.87, "Vzz_1e21_V_per_m2": 10.2, "asymmetry": 0.47, "Vzz_axis": "at 63° to its shortest bond (to Sn)"}}, "mean_isomer_shift_mm_per_s": 2.47}, "ground_state": {"method": "r²SCAN", "program": "dft", "energy_above_hull_meV_per_atom": 61, "magnetic_order": "none"}, "notes_on_the_results": {"notes": ["By Löwdin's projections, Sn1's valence shell holds 1.52 s and 2.47 p electrons, of which the p orbital along the axis of Vzz holds 0.70 electrons, and the two across it 0.89 each on average; Sn2's valence shell holds 1.54 s and 2.45 p electrons, of which the p orbital along the axis of Vzz holds 0.93 electrons, and the two across it 0.76 each on average; Sn3's valence shell holds 1.52 s and 2.53 p electrons, of which the p orbital along the axis of Vzz holds 0.78 electrons, and the two across it 0.88 each on average. These counts move charge from anions to cations, so they compare only between sites with like neighbours, and to about 0.03 electron. In our tests an imbalance of under 0.2 electron followed the gradient poorly. In a few test crystals an s electron was worth about +3.6 mm/s of shift, and a p electron −0.4."]}, "run_times": {"this_property": ["r²SCAN single point with electric field gradients, 2 runs (10 atoms): 19 s (768 k-points) and 25 s (1,600 k-points) on 16 vCPUs (AMD EPYC).", "r²SCAN single point (10 atoms, 432 k-points): 15 s on 16 vCPUs (AMD EPYC).", "Together these used 16 vCPU-minutes."]}}